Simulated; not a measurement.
{"formula": "K2USb2S6", "space_group": "C2/m", "property": "orbital make-up of the electronic states", "method": {"name": "r²SCAN+rVV10, with Löwdin's projections of the states", "program": "our DFT code", "known_error": "In our tests on 61 crystals, our DFT code and VASP agreed within 0.05 eV on a centre and 1 point on a share nine times in ten, but another choice of orbitals often changes a share by 10 to 60% of itself, and typically moves a centre by 0.1 eV, or by 0.3 for an early metal's d and 0.7 for a metal's p."}, "notes": ["Our DFT code projects the states on free atoms' orbitals, made orthogonal by Löwdin's method, and our own script averages over energy, so counts and shares are approximate.", "A shell's centre is the mean energy of the middle 80% of its filled states, over all its element's atoms, and its marks are the means around their 10% and 90% points. Its count includes its share of the bonds, so a formally empty shell has one too.", "Energies are from the valence-band top, and states are counted down to −12 eV, or −17 for K 3p, U 6d, Sb 5s, Sb 5p and S 3p. A shell may have gaps between its marks, so its centre is a mean and needn't be a level. Weight in a distant band can pull a mark far out, and the centre too.", "In reality the 5f states of U are much changed by spin–orbit coupling and by correlation, which are left out, so their figures are only a rough guide.", "The shares of the highest filled and the lowest empty state are means over any states that are degenerate with them. Those within 0.3 eV can differ, since a flatter band nearby can outweigh that state.", "The rest of the states lies in shells that aren't named, such as most elements' outer s, or in no orbital, as between the atoms. Most metals' empty p shells aren't projected on, so their neighbours' counts and shares take in part of that weight.", "The d shell of U is wide enough to take in part of the neighbours' states, so its weight in the filled states can be too high.", "These states are calculated without spin–orbit coupling, which would split Sb 5p.", "The remaining notes are on the crystal's structure and ground state.", "A partly filled 5f shell has several states in r²SCAN, and a calculation can end in one that is up to 0.1 eV per atom above the lowest, with another gap and another ranking of the magnetic orders.", "The ground state's moments on uranium are the spins alone, without the orbital moments that spin–orbit coupling brings. The real moments on uranium, and their order, may be quite different, or they may vanish.", "r²SCAN puts the filled 5f levels of uranium too high and the empty ones too low, so the real gap may be much wider than r²SCAN's.", "With spin–orbit coupling a gap in r²SCAN+rVV10 is usually too narrow, so it needn't be nearer the real one than the gap without.", "r²SCAN+rVV10 can choose the wrong magnetic order, or give one to a crystal that really has none."], "structure": {"cell": {"a": 6.945, "b": 12.086, "c": 7.749, "beta": 107.96}, "sites": [["K", "4g", 0, 0.1691, 0], ["U", "2c", 0, 0, 0.5], ["Sb", "4h", 0, 0.3305, 0.5], ["S", "4i", 0.2527, 0, 0.2993], ["S", "8j", 0.2304, 0.1675, 0.6992]], "relaxed_in": "r²SCAN+rVV10", "starting_structure": "a calculated one from the Alexandria database"}, "values": {"filled_shells": {"K 3p": {"electrons_per_atom": 6.0, "centre_eV": -14.12, "lower_mark_eV": -14.3, "upper_mark_eV": -13.7}, "U 6d": {"electrons_per_atom": 2.4, "centre_eV": null, "lower_mark_eV": null, "upper_mark_eV": -1.3}, "U 5f": {"electrons_per_atom": 2.9, "centre_eV": -0.69, "lower_mark_eV": -2.5, "upper_mark_eV": 0.0}, "Sb 5s": {"electrons_per_atom": 1.9, "centre_eV": -8.21, "lower_mark_eV": -13.3, "upper_mark_eV": -1.0}, "Sb 5p": {"electrons_per_atom": 2.2, "centre_eV": null, "lower_mark_eV": null, "upper_mark_eV": -3.3}, "S 3p": {"electrons_per_atom": 4.7, "centre_eV": -2.93, "lower_mark_eV": -5.1, "upper_mark_eV": -1.6}}, "shares_within_0.3_eV_of_the_valence_band_top_percent": {"U 5f": 87, "S 3p": 9, "Sb 5p": 2, "Sb 5s": 1, "the rest": 1}, "shares_within_0.3_eV_of_the_conduction_band_bottom_percent": {"U 5f": 84, "S 3p": 11, "Sb 5p": 2, "the rest": 3}, "shares_of_the_highest_filled_state_percent": {"U 5f": 79, "S 3p": 17, "Sb 5s": 1, "the rest": 2}, "shares_of_the_lowest_empty_state_percent": {"U 5f": 88, "S 3p": 7, "Sb 5p": 3, "the rest": 1}}, "ground_state": {"method": "r²SCAN+rVV10", "program": "our DFT code", "energy_above_hull_meV_per_atom": 41, "magnetic_order": "antiferromagnetic"}, "notes_on_the_results": {"notes": ["Part of U 6d lies far down, among the s bands, which pull its lower mark down to −13.1 eV, and can pull its centre too, which comes out at −5.11 eV, so neither is given as a value.", "Part of Sb 5p lies far down, among the s bands, which pull its lower mark down to −12.5 eV, and can pull its centre too, which comes out at −5.17 eV, so neither is given as a value.", "The highest energy at which K 3p holds most of the states is −13.83 eV, with no empty range between that and the next filled states."]}, "run_times": {"this_property": ["Our DFT code, r²SCAN+rVV10 single point with density of states (22 atoms, 60 k-points, 360-point k-mesh for the density of states, spin-polarised): 3.5 min on 16 vCPUs (Intel Xeon)."]}}